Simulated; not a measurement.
{"formula": "Hg2CdTe2S", "space_group": "Cmc2_1", "property": "Raman spectrum", "method": {"name": "harmonic modes at Γ, from force constants by displacements in r²SCAN+rVV10, and Born charges and Raman tensors by perturbation theory in r²SCAN, with Placzek's formula for a powder's areas at 532 nm and 300 K, off resonance", "program": "The DFT code, with our own scripts for the modes, their symmetries and their areas", "known_error": "In our tests on 40 insulators, half of 110 measured Raman lines were met within 1.4%, and nine in ten within 7%."}, "notes": ["Strongest means of largest area. Widths aren't calculated, and a narrow line may stand taller.", "Only a few kinds of bond are examined in naming a mode's motion, so it may also stretch others.", "The values leave out spin–orbit coupling.", "The remaining notes are on the crystal's structure and ground state.", "The ground state's two gaps alone don't show whether spin–orbit coupling has inverted the bands.", "With spin–orbit coupling a gap in r²SCAN+rVV10 is usually too narrow, unless the bands are inverted, so it needn't be nearer the real one than the gap without."], "caution": "Some of these results are doubtful; see the notes after them.", "structure": {"cell": {"a": 13.361, "b": 7.68, "c": 7.307}, "sites": [["Hg", "8b", 0.1575, 0.1805, 0], ["Cd", "4a", 0, 0.3595, 0.4562], ["Te", "8b", 0.1608, 0.1709, 0.6125], ["S", "4a", 0, 0.3436, 0.1097]], "relaxed_in": "r²SCAN+rVV10", "starting_structure": "a calculated one from the Alexandria database"}, "values": {"lines_allowed_by_symmetry": 33, "strongest_line_cm-1": null, "strongest_line_percent_of_area": null, "strongest_line_efficiency_1e-9_per_cm_per_sr": null, "total_efficiency_1e-9_per_cm_per_sr": null, "lines": [{"frequency_cm-1": 17, "symmetry": "A1", "area_percent_of_strongest": null, "kinetic_energy_and_motion": "Hg 73%, Te 23%"}, {"frequency_cm-1": 20, "symmetry": "A2", "area_percent_of_strongest": null, "kinetic_energy_and_motion": "Hg 67%, Te 24%"}, {"frequency_cm-1": 24, "symmetry": "B1", "area_percent_of_strongest": null, "kinetic_energy_and_motion": "Hg 83%, Te 17%"}, {"frequency_cm-1": 28, "symmetry": "A2", "area_percent_of_strongest": null, "kinetic_energy_and_motion": "Hg 81%"}, {"frequency_cm-1": 30, "symmetry": "A1", "area_percent_of_strongest": null, "kinetic_energy_and_motion": "Hg 57%, Cd 24%, Te 16%"}, {"frequency_cm-1": 34, "symmetry": "B1", "area_percent_of_strongest": null, "kinetic_energy_and_motion": "Hg 63%, Cd 20%, Te 16%"}, {"frequency_cm-1": 36, "symmetry": "B2", "area_percent_of_strongest": null, "kinetic_energy_and_motion": "Hg 66%, Cd 16%"}, {"frequency_cm-1": 38, "symmetry": "A2", "area_percent_of_strongest": null, "kinetic_energy_and_motion": "Hg 52%, Te 24%, Cd 23%"}, {"frequency_cm-1": 40, "symmetry": "B2", "area_percent_of_strongest": null, "kinetic_energy_and_motion": "Hg 54%, Cd 26%, Te 18%"}, {"frequency_cm-1": 49, "symmetry": "A1", "area_percent_of_strongest": null, "kinetic_energy_and_motion": "Cd 70%, Hg 17%"}, {"frequency_cm-1": 86, "symmetry": "A2", "area_percent_of_strongest": null, "kinetic_energy_and_motion": "Hg 59%, Cd 32%"}, {"frequency_cm-1": 86, "symmetry": "B1", "area_percent_of_strongest": null, "kinetic_energy_and_motion": "Hg 62%, Cd 30%"}, {"frequency_cm-1": 90, "symmetry": "B2", "area_percent_of_strongest": null, "kinetic_energy_and_motion": "Hg 69%, Cd 25%"}, {"frequency_cm-1": 95, "symmetry": "A1", "area_percent_of_strongest": null, "kinetic_energy_and_motion": "Hg 55%, Te 23%, Cd 22%"}, {"frequency_cm-1": 114, "symmetry": "B2", "area_percent_of_strongest": null, "kinetic_energy_and_motion": "Cd 60%, Te 19%, Hg 15%"}, {"frequency_cm-1": 115, "symmetry": "A1", "area_percent_of_strongest": null, "kinetic_energy_and_motion": "Te 66%, Hg 26%"}, {"frequency_cm-1": 119, "symmetry": "B2", "area_percent_of_strongest": null, "kinetic_energy_and_motion": "Te 64%, Hg 21%, Cd 15%"}, {"frequency_cm-1": 120, "symmetry": "B1", "area_percent_of_strongest": null, "kinetic_energy_and_motion": "Te 74%, Hg 20%"}, {"frequency_cm-1": 127, "symmetry": "A2", "area_percent_of_strongest": null, "kinetic_energy_and_motion": "Te 85%"}, {"frequency_cm-1": 129, "symmetry": "A2", "area_percent_of_strongest": null, "kinetic_energy_and_motion": "Te 73%, Hg 19%"}, {"frequency_cm-1": 130, "symmetry": "A1", "area_percent_of_strongest": null, "kinetic_energy_and_motion": "Te 65%, Cd 18%, Hg 17%"}, {"frequency_cm-1": 133, "symmetry": "B1", "area_percent_of_strongest": null, "kinetic_energy_and_motion": "Te 74%"}, {"frequency_cm-1": 137, "symmetry": "B2", "area_percent_of_strongest": null, "kinetic_energy_and_motion": "Te 72%, Hg 18%"}, {"frequency_cm-1": 140, "symmetry": "A2", "area_percent_of_strongest": null, "kinetic_energy_and_motion": "Te 71%, Cd 23%"}, {"frequency_cm-1": 142, "symmetry": "B1", "area_percent_of_strongest": null, "kinetic_energy_and_motion": "Te 76%, Cd 17%"}, {"frequency_cm-1": 146, "symmetry": "A1", "area_percent_of_strongest": null, "kinetic_energy_and_motion": "Te 72%, Cd 23%"}, {"frequency_cm-1": 146, "symmetry": "B2", "area_percent_of_strongest": null, "kinetic_energy_and_motion": "Te 75%, Cd 19%"}, {"frequency_cm-1": 236, "symmetry": "A2", "area_percent_of_strongest": null, "kinetic_energy_and_motion": "S 94%; stretches Hg–S"}, {"frequency_cm-1": 239, "symmetry": "B1", "area_percent_of_strongest": null, "kinetic_energy_and_motion": "S 92%; stretches Hg–S"}, {"frequency_cm-1": 243, "symmetry": "A1", "area_percent_of_strongest": null, "kinetic_energy_and_motion": "S 92%; stretches Hg–S and Cd–S"}, {"frequency_cm-1": 249, "symmetry": "B2", "area_percent_of_strongest": null, "kinetic_energy_and_motion": "S 86%; stretches Cd–S"}, {"frequency_cm-1": 273, "symmetry": "A1", "area_percent_of_strongest": null, "kinetic_energy_and_motion": "S 85%; stretches Cd–S"}, {"frequency_cm-1": 273, "symmetry": "B2", "area_percent_of_strongest": null, "kinetic_energy_and_motion": "S 94%; stretches Cd–S"}], "optical_modes_by_where_symmetry_allows_them": {"Raman": "8A2", "Raman and infrared": "9A1 + 7B1 + 9B2"}, "mean_electronic_permittivity": null}, "ground_state": {"method": "r²SCAN+rVV10", "program": "dft", "energy_above_hull_meV_per_atom": 56, "magnetic_order": "none"}, "notes_on_the_results": {"notes": ["In r²SCAN+rVV10 the crystal has almost no gap, so any laser would be in resonance.", "In r²SCAN+rVV10 the least direct gap is only 0.21 eV, under our limit of 0.3 eV, below which the response to a field may not be converged.", "In r²SCAN+rVV10 the least direct gap is only 0.21 eV, under our limit of 0.7 eV, below which a response of third order depends strongly on the gap, and may not be converged. So the lines' areas, the permittivity and any longitudinal frequency are unsettled, and nothing that rests on them counts as a value.", "Its lines under 50 cm⁻¹ aren't counted among the strongest, in the shares or in the efficiencies. They lie close to the laser's own line, and their areas go nearly as the inverse square of an unsure frequency. As calculated, and in percent of the strongest line above 50 cm⁻¹, those areas are 64 at 17, 50 at 20, 75 at 24, 4 at 28, 290 at 30, 1 at 34, 27 at 36, 21 at 38, 8 at 40 and 118 at 49 cm⁻¹.", "By the unsettled areas, the line of largest area above 50 cm⁻¹, at 146 cm⁻¹ and of symmetry A1, has an efficiency of 3976 × 10⁻⁹ per cm and steradian, and 22% of the area of all the transverse lines above 50 cm⁻¹. Together, they have 18227 × 10⁻⁹ per cm and steradian.", "The line at 95 cm⁻¹ is 88% as strong as the strongest, so a small error could make them change places.", "In the vibration at 146 cm⁻¹, with the largest move of an atom taken as 0.1 Å, the first-order changes of length include +0.01 to +0.02 Å for Cd–S (2.53 to 2.54 Å long), +0.03 Å for Hg–S (2.58 Å long), 0.00 to +0.09 Å for Hg–Te (2.81 to 2.83 Å long, and changing most at 2.81) and −0.14 Å for Cd–Te (2.83 Å long).", "With a least direct gap of only 0.21 eV in r²SCAN+rVV10, the Raman strengths are rough, and in our test a gap of 1.2 eV gave ZnO the wrong strongest line. They grow fast as a gap narrows, so any error in the gap shows in them, and a laser of 2.33 eV that is near the real gap, or above it, gives other strengths, by resonance.", "The lowest frequency is too near zero to tell whether the crystal would distort, since for such a vibration a real one under 20 cm⁻¹ can't be told from an imaginary one.", "Polar modes are given at their transverse frequencies, with only the Raman area that is scattered within about 15 cm⁻¹ of those. Their longitudinal and oblique waves scatter at other frequencies, up to 282 cm⁻¹, and are left out of the lines, the total and the shares.", "A separate calculation of its harmonic spectrum, by frozen waves, found no imaginary mode at its own wavevectors.", "The remaining notes are on the crystal's structure and ground state.", "In r²SCAN+rVV10, a gap as narrow as this crystal's is often half the real one, or less."]}, "run_times": {"this_property": ["r²SCAN+rVV10 finite-difference Γ-point phonons with their ground state (12 atoms, 5×5×5 k-mesh): 5.0 min on 16 vCPUs (AMD EPYC).", "r²SCAN+rVV10 finite-difference Γ-point phonons with their ground state (12 atoms, 448 k-points): 14 min on 16 vCPUs (AMD EPYC).", "r²SCAN DFPT permittivity and Born charges with their ground state (12 atoms, 5×5×5 k-mesh, 648-point k-mesh for the density and further k-points of its own for the field's response): 3.1 min on 16 vCPUs (AMD EPYC).", "r²SCAN DFPT Raman tensors and χ⁽²⁾ with their ground state (12 atoms, 36 k-points, 6×6×6 k-mesh for the density and further k-points of its own for the field's response): 35 min on 16 vCPUs (AMD EPYC).", "Together these used 15 vCPU-hours."]}}